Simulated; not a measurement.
{"formula": "Na3Ce2ZrSe6", "space_group": "C2/m", "property": "relaxed structure and formation energy", "method": {"name": "r²SCAN+rVV10", "program": "dft", "known_error": "On compounds with a large volume per atom in our tests, it missed measured formation enthalpies by 0.06 eV per atom and volumes by 1.7% on average. Its competing phases and elements may have used any of our builds. Put on one zero, their energies agreed within 0.13 meV per atom in nine of ten, but about one magnetic run in fifty ended in another state."}, "notes": ["A learned potential took the relaxation's first steps, and DFT finished it. No distortion of lower symmetry was looked for, except any that an order of spins or orbitals brings, so the crystal may be unstable against one.", "The hull is built from a list of measured and predicted phases of these elements, in the same method. Most of those were relaxed by a learned potential and then loosely by DFT, which in a few left the potential's cell as it was.", "In our tests the cohesive energies of 22 transition metals missed by 0.4 eV per atom on average, and a compound carries its elements' errors in proportion.", "A label such as Na1 counts that element's sites, in the structure's order.", "The formation energy is relative to bcc Na, fcc Ce, ω-Zr (lower in r²SCAN+rVV10 than its usual form) and trigonal Se.", "Our list of phases has no other structure of this formula, so none was compared.", "r²SCAN leaves the 4f electron of trivalent Ce at the Fermi level, which can make an insulator a metal. A partly filled 4f shell has several states in r²SCAN, and a calculation can end in one that is up to 0.1 eV per atom above the lowest.", "Its gap is called direct or indirect in the zone of the magnetic cell, which is twice as large as the crystal's primitive cell and folds its bands.", "Beside the open 4f shell of trivalent Ce, Eu or Yb, the gap in r²SCAN+rVV10 usually opens at the 4f levels, and was 4 to 8 times too narrow in our tests on five oxides.", "r²SCAN+rVV10 can choose the wrong magnetic order, or give one to a crystal that really has none.", "The moment on Ce is the spin alone, without the orbital moment, which opposes the spin and is usually larger."], "values": {"formation_energy_eV_per_atom": -1.779, "energy_above_hull_meV_per_atom": 38, "cohesive_energy_eV_per_atom": 4.64, "band_gap_eV": 0.13, "gap_is_direct": false, "least_direct_gap_eV": 0.16, "density_g_per_cm3": 4.9, "volume_Å3_per_atom": 25.83, "magnetic_order": "antiferromagnetic", "kind_of_order_is_decided_in_this_method": true, "net_moment_μB_per_formula_unit": 0.0, "dimensions_of_bonding": 3, "is_polar": false, "nearest_neighbours_Å": {"Zr–Se": 2.74, "Na–Se": 2.93, "Ce–Se": 2.94}, "neighbours": {"Na1": "6 Se (4 at 2.93 and 2 at 3.18 Å) [NaSe₆ octahedron, angles 82 to 98°]", "Na2": "6 Se (2 at 2.97, 2 at 2.99 and 2 at 3.09 Å) [NaSe₆ octahedron, angles 83 to 93°]", "Ce": "6 Se (2 at 2.94, 2 at 2.96 and 2 at 2.99 Å) [CeSe₆ octahedron, angles 82 to 94°]", "Zr": "6 Se (2 at 2.74 and 4 at 2.81 Å) [ZrSe₆ octahedron]", "Se1": "1 Zr at 2.74 Å, 2 Ce at 2.99 Å and 3 Na (2 at 2.99 and 1 at 3.18 Å)", "Se2": "1 Zr at 2.81 Å, 3 Na (1 at 2.93, 1 at 2.97 and 1 at 3.09 Å) and 2 Ce at 2.94 and 2.96 Å"}, "lowest_mixture_of_other_formulas": [{"formula": "NaCeSe2", "space_group": "R-3m", "share_of_atoms": 0.667, "formation_energy_eV_per_atom": -1.948, "structure_is_from": "the Materials Project"}, {"formula": "Na2ZrSe3", "space_group": "C2/m", "share_of_atoms": 0.25, "formation_energy_eV_per_atom": -1.544, "structure_is_from": "the Materials Project"}, {"formula": "ZrSe", "space_group": "P-6m2", "share_of_atoms": 0.083, "formation_energy_eV_per_atom": -1.592, "structure_is_from": "the Materials Project"}], "energy_above_that_mixture_meV_per_atom": 38}, "structure": {"cell": {"a": 7.276, "b": 12.353, "c": 7.284, "beta": 108.74}, "sites": [["Na", "2a", 0, 0, 0], ["Na", "4g", 0, 0.3318, 0], ["Ce", "4h", 0, 0.1713, 0.5], ["Zr", "2d", 0, 0.5, 0.5], ["Se", "4i", 0.266, 0, 0.7293], ["Se", "8j", 0.24, 0.3435, 0.7397]], "relaxed_in": "r²SCAN+rVV10", "before_relaxation": {"source": "a calculated one from the Alexandria database", "space_group": "C2/m", "cell": {"a": 7.166, "b": 12.416, "c": 7.453, "beta": 108.8}, "sites": [["Na", "2a", 0, 0, 0], ["Na", "4g", 0, 0.3317, 0], ["Ce", "4h", 0, 0.1666, 0.5], ["Zr", "2d", 0, 0.5, 0.5], ["Se", "4i", 0.2621, 0, 0.7315], ["Se", "8j", 0.2357, 0.3421, 0.7332]]}}, "notes_on_the_results": {"notes": ["Through its 6 Se, each Na shares edges with 6 Na, 4 Ce and 2 Zr, and corners with 4 Ce and 2 Zr. Through its 6 Se, Ce shares edges with 6 Na, 3 Ce and 3 Zr, and corners with 6 Na. Through its 6 Se, Zr shares edges with 6 Na and 6 Ce, and corners with 6 Na."]}, "run_times": {"relaxation_and_ground_state": ["The learned potential PET-MAD, first guess at the structure, which DFT may not use (12 atoms): 13 s on 4 vCPUs (AMD EPYC).", "r²SCAN+rVV10 single point (12 atoms, 32 k-points, spin-polarised): 1.9 min on 4 vCPUs (Intel Xeon).", "r²SCAN+rVV10 single point, 17 runs (spin-polarised): from 28 s to 5.2 min (both of those: 12 atoms, 96 k-points, light settings) on 16 vCPUs (Intel Xeon), summing to 30 min.", "r²SCAN+rVV10 relaxation, 2 runs (spin-polarised): 3.7 min (24 atoms, 30 k-points, 4 steps) and 8.2 min (12 atoms, 135 k-points, 9 steps) on 16 vCPUs (Intel Xeon).", "r²SCAN+rVV10 single point (12 atoms, 96 k-points, light settings): 26 s on 4 vCPUs (Intel Xeon).", "r²SCAN+rVV10 single point, 5 runs (spin-polarised, light settings): from 48 s (24 atoms, 72 k-points) to 1.8 min (24 atoms, 90 k-points) on 16 vCPUs (Intel Xeon), summing to 5.8 min.", "r²SCAN+rVV10 single point with band energies, 2 runs (24 atoms, 144 k-points, spin-polarised): 4.1 min (bands at 77 k-points) and 5.4 min (bands at 47 k-points) on 16 vCPUs (Intel Xeon).", "Together these used 15 vCPU-hours."]}}